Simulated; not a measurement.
{"formula": "MgInSn4", "space_group": "C2/m", "property": "optical response and colour of a metal", "method": {"name": "r²SCAN", "program": "dft", "known_error": "In our tests on 21 metals, its reflectance near 633 nm missed the measured one by 4 percentage points in the median, but by 19 to 28 in copper, TiN and AuAl₂, and in an earlier test by 38 in VN."}, "notes": ["The spectrum is that of independent particles, without local fields or spin–orbit coupling. The free electrons' damping isn't calculated, but taken as 0.1 eV. The transitions between bands are smeared by 0.1 eV, and their lifetimes, which would smooth peaks and dips, are left out.", "A reflectance is a flat surface's at normal incidence, and the colour is that of its mirror reflection in daylight. They and ε are means over polarisations. The film is free-standing and has that mean ε, and the sunlight is AM1.5G. The sphere is far smaller than the wavelength, and a value for a range is a mean over photon energy.", "The lowest plasmon is taken as the first energy at which ε₁ rises through zero with an ε₂ under 2, or under 5 if that zero is sharp. The strongest peak of energy loss can lie far higher. Over 8 eV ε₁ often grazes zero, so the plasmon can be many eV wide, and another zero could have counted. Its energy hasn't been tested against measurement.", "The remaining notes are on the crystal's structure and ground state.", "r²SCAN puts grey tin, the reference for Sn, about 0.1 eV per atom too far below white tin, the metal (against the real difference in Mehl et al., arXiv:2010.07168). So a metal's formation energy can be about 0.1 eV too high for each Sn atom, as our fit to measured intermetallics also finds, with a wide scatter. That changes its energy above the hull only where elemental Sn is a competing phase."], "values": {"unscreened_plasma_energy_of_free_electrons_eV": 7.44, "least_unscreened_plasma_energy_over_polarisations_eV": 6.53, "polarisation_of_plasmon_and_onset": "in the direction in which the crystal conducts best", "lowest_plasmon_eV": 12.88, "interband_onset_eV": null, "reflectance_percent": {"450 nm": 80, "550 nm": 81, "633 nm": 82, "650 nm": 82}, "permittivity_at_633_nm": {"ε1": -28, "ε2": 21}, "interband_ε2": {"0.5 eV": 152, "0.75 eV": 94, "1 eV": 62, "1.25 eV": 43, "1.5 eV": 29, "2 eV": 20, "3 eV": 9.2, "5 eV": 2.8}, "plasmonic_quality_−ε1/ε2_at_633_nm": 1.3, "colour_CIELAB": {"L*": 92, "a*": 1, "b*": 1, "C*": 1}, "sunlight_absorbed_by_an_opaque_piece_percent": 16, "daylight_through_a_10_nm_film_percent": 16, "width_of_hyperbolic_range_eV": 0.0, "absorption_of_a_small_sphere_in_water_um2_per_um3": {"400 to 700 nm": 7.3, "700 to 1350 nm": 1.6}, "mean_interband_ε2_from_800_to_2500_nm": 70}, "structure": {"cell": {"a": 6.917, "b": 12.065, "c": 4.262, "beta": 116.64}, "sites": [["Mg", "2a", 0, 0, 0], ["In", "2d", 0, 0.5, 0.5], ["Sn", "8j", 0.2483, 0.1603, 0.7466]], "relaxed_in": "r²SCAN", "starting_structure": "a calculated one from the Alexandria database"}, "ground_state": {"method": "r²SCAN", "program": "dft", "energy_above_hull_meV_per_atom": 134, "magnetic_order": "none"}, "notes_on_the_results": {"notes": ["The free electrons' plasma energy is 7.44 eV (7.9 at 49° from c, 7.8 along b and 6.5 at 22° from a). The plasmon is given for light polarised in the direction in which the crystal conducts best. With the transitions between bands, the lowest plasmon lies at 12.88 eV, where that polarisation's ε₁ rises through zero and ε₂, with the free electrons' part, is 0.15.", "For light polarised in the direction in which the crystal conducts best, the ε₂ of the transitions between bands is already over 1 at 0.3 eV, the lowest energy that is looked at, so no onset is given. A clear window, in which it stays under 1 just above the plasmon, is looked for only where the plasmon lies under 5 eV.", "At 633 nm, by axis, ε is −34 + 15i along b, −34 + 19i at 50° from c and −17 + 30i at 23° from a. Depending on the polarisation, the reflectance runs from 73 to 87%, a contrast of 14 points.", "The absorption of a small sphere of it in water has no strong, clear peak between 0.5 and 5 eV, but rises to 108 μm² per μm³ by 5 eV. The sphere's plasmon needs ε₁ near −3.5 and a small ε₂."]}, "run_times": {"this_property": ["r²SCAN single point with independent-particle optics (6 atoms, 420 k-points, 87 bands, k·p interpolation between the k-points): 1.9 min on 4 vCPUs (AMD EPYC)."]}}